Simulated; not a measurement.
{"material": "amorphous Hf₀.₈Ti₀.₂O₁.₄₅N₀.₃₆ on Ge", "family": "amorphous insulators on silicon, germanium and other cubic channels", "design": {"channel": "Ge", "host": "Hf", "guest": "Ti", "share": 0.2, "nitrogen": 0.2}, "what": "one cell of amorphous Hf₀.₈Ti₀.₂O₁.₄₅N₀.₃₆", "formula": "Hf28Ti7N12O52", "method": "Quenched from the melt with the learned potential PET-MAD, which also gave the vibrations, and relaxed with its cell in r²SCAN (our DFT code). The gap with vibrations is from one snapshot, so its difference from the gap at rest is noisy. A gap is at Γ. It passes over one filled level for every 20 anions, and up to as many empty ones that are spread over fewer than ten atoms. The optical permittivity is from r²SCAN in VASP.", "check_against_measurements": {"summary": "This method failed its check, against internal photoemission from one group on 12 channels and photoemission from seven groups on silicon. Between channels, a change in the insulator's conduction edge over the channel's valence edge was 0.68 eV off (root mean square), where 0.5 was allowed and predicting no change gives 0.70. A change of insulator was 0.69 eV off for electrons, against 0.64, and 0.87 for holes, against 0.92. Without silica, both were about twice as far off as predicting no change. Against internal photoemission, the conduction edges of insulators other than silica lay 0.5 eV too low on silicon, on average, and 0.5 eV too high on germanium. Barriers for holes were 0.7 eV too high on average, and Al₂O₃'s and HfO₂'s on silicon 0.9 to 2.3 eV too high. Nine of the alloy channels weren't compared, SiGe among them. The channel's gap, which the barrier for electrons subtracts, is unchecked, as are the density, the permittivity and the bonds.", "properties": {}}, "caveats": ["By our own rule, a cell is partly crystallised if its cations' strongest Bragg peak is over half a perfect crystal's. Glassy ones have 0.15 to 0.4 of it, and some lie between.", "The hybrid's gaps of these glasses can miss those of real films by about 2 eV either way. Silica's is 9.9 eV against a measured 8.9 (Afanas'ev and Stesmans, 2000)."], "quench_ps": 13.8, "partly_crystallised": false, "density_g_cm3": 8.353, "optical_permittivity_zz": 4.96, "gap_ev": {"r2scan": 3.214, "hse06": 4.185, "dielectric_dependent_pbe0": 4.524, "dielectric_dependent_pbe0_with_vibrations": 4.462}, "cations": {"Hf": {"anions_around": 6.321, "median_bond_angstrom": 2.127}, "Ti": {"anions_around": 5.286, "median_bond_angstrom": 1.944}}, "largest_force_left_ev_angstrom": 0.065, "structure_from_learned_potential": {"lattice_angstrom": [[10.798, 0.0, 0.0], [0.0, 10.798, 0.0], [0.0, 0.0, 10.798]], "sites_fractional": [["Hf", 0.7588, 0.8411, 0.2546], ["Hf", 0.3268, 0.7906, 0.5999], ["Hf", 0.441, 0.2829, 0.0753], ["Ti", 0.1899, 0.071, 0.5554], ["Hf", 0.9326, 0.6413, 0.0308], ["O", 0.0474, 0.2735, 0.2001], ["O", 0.2511, 0.579, 0.2295], ["Hf", 0.4188, 0.0017, 0.3113], ["O", 0.7893, 0.8489, 0.8383], ["O", 0.2482, 0.0761, 0.2253], ["O", 0.3713, 0.3527, 0.3385], ["N", 0.8931, 0.3562, 0.9223], ["O", 0.7473, 0.5095, 0.7279], ["Hf", 0.4043, 0.6921, 0.1764], ["O", 0.9051, 0.6653, 0.2203], ["O", 0.3259, 0.8583, 0.215], ["O", 0.4731, 0.4646, 0.4999], ["O", 0.4797, 0.686, 0.611], ["Ti", 0.6456, 0.7989, 0.9568], ["N", 0.8789, 0.2914, 0.6404], ["Ti", 0.7728, 0.2403, 0.9706], ["O", 0.0349, 0.9419, 0.8191], ["Hf", 0.0574, 0.5561, 0.2821], ["O", 0.9097, 0.462, 0.3607], ["Hf", 0.23, 0.259, 0.7726], ["N", 0.0561, 0.5097, 0.0864], ["Hf", 0.7587, 0.522, 0.2589], ["Hf", 0.7874, 0.7075, 0.7042], ["O", 0.9213, 0.6239, 0.8407], ["O", 0.0615, 0.6918, 0.4155], ["O", 0.5805, 0.8892, 0.298], ["O", 0.0804, 0.1717, 0.3998], ["O", 0.2574, 0.9559, 0.976], ["O", 0.7814, 0.0734, 0.6202], ["N", 0.2641, 0.0708, 0.706], ["Hf", 0.9465, 0.1204, 0.2531], ["Hf", 0.5734, 0.5241, 0.6418], ["O", 0.4975, 0.4652, 0.8037], ["O", 0.8424, 0.2241, 0.4028], ["N", 0.8176, 0.0933, 0.8688], ["Hf", 0.3859, 0.0196, 0.8458], ["O", 0.7538, 0.5441, 0.0695], ["O", 0.6988, 0.6326, 0.5495], ["O", 0.5571, 0.7138, 0.0705], ["Hf", 0.1768, 0.8115, 0.8763], ["Hf", 0.9973, 0.3267, 0.4817], ["Hf", 0.1567, 0.9311, 0.1439], ["O", 0.5376, 0.1091, 0.7455], ["Hf", 0.2192, 0.2516, 0.2904], ["O", 0.0245, 0.9377, 0.292], ["N", 0.605, 0.3139, 0.9563], ["Hf", 0.0486, 0.3136, 0.0172], ["O", 0.1916, 0.8986, 0.5087], ["O", 0.5599, 0.9337, 0.9047], ["O", 0.8142, 0.8467, 0.4283], ["O", 0.2782, 0.6857, 0.9902], ["O", 0.7807, 0.0275, 0.259], ["Hf", 0.6838, 0.9917, 0.7555], ["Hf", 0.9924, 0.8679, 0.468], ["O", 0.1442, 0.4181, 0.3888], ["N", 0.0484, 0.8011, 0.0276], ["N", 0.4474, 0.6587, 0.3527], ["O", 0.254, 0.3178, 0.1082], ["O", 0.1158, 0.239, 0.6203], ["O", 0.6798, 0.675, 0.3126], ["Hf", 0.5894, 0.5159, 0.9669], ["Ti", 0.0911, 0.6344, 0.5836], ["Hf", 0.9596, 0.1246, 0.7282], ["O", 0.3482, 0.8482, 0.7764], ["O", 0.6358, 0.6699, 0.8478], ["N", 0.3798, 0.2147, 0.9013], ["O", 0.0117, 0.0214, 0.5798], ["O", 0.6133, 0.3198, 0.6265], ["N", 0.4394, 0.4866, 0.0736], ["O", 0.0763, 0.1924, 0.8657], ["O", 0.3766, 0.3012, 0.6632], ["O", 0.0173, 0.0532, 0.0835], ["O", 0.1768, 0.409, 0.8874], ["Hf", 0.9091, 0.4449, 0.7626], ["Hf", 0.4574, 0.277, 0.4946], ["Hf", 0.5878, 0.7688, 0.4658], ["Ti", 0.3458, 0.5341, 0.3949], ["N", 0.8168, 0.2187, 0.1293], ["O", 0.2581, 0.6199, 0.5219], ["O", 0.9491, 0.7417, 0.6144], ["O", 0.4388, 0.8962, 0.4852], ["N", 0.4997, 0.1433, 0.1955], ["O", 0.7886, 0.8293, 0.0633], ["Hf", 0.6723, 0.1942, 0.2602], ["Hf", 0.9192, 0.9446, 0.959], ["O", 0.1692, 0.7133, 0.7136], ["Hf", 0.2481, 0.5095, 0.0328], ["O", 0.6675, 0.8488, 0.6371], ["Ti", 0.5125, 0.2805, 0.7992], ["Ti", 0.7449, 0.219, 0.5518], ["O", 0.6, 0.1668, 0.4405], ["O", 0.6495, 0.3781, 0.2799], ["O", 0.0352, 0.4812, 0.6172], ["O", 0.329, 0.1356, 0.4425]]}, "structure_after_r2scan": {"lattice_angstrom": [[10.896, 0.142, -0.114], [0.142, 10.771, -0.152], [-0.114, -0.152, 10.732]], "sites_fractional": [["Hf", 0.7606, 0.8381, 0.256], ["Hf", 0.3272, 0.7907, 0.5986], ["Hf", 0.4421, 0.2876, 0.0831], ["Ti", 0.1913, 0.0762, 0.5553], ["Hf", 0.9288, 0.6445, 0.0329], ["O", 0.0469, 0.2719, 0.1979], ["O", 0.2486, 0.5794, 0.2321], ["Hf", 0.4192, 0.9998, 0.3112], ["O", 0.7853, 0.8476, 0.8368], ["O", 0.249, 0.0755, 0.2248], ["O", 0.3735, 0.3503, 0.3369], ["N", 0.8913, 0.3518, 0.9217], ["O", 0.7568, 0.5075, 0.7196], ["Hf", 0.4059, 0.6853, 0.1729], ["O", 0.9033, 0.6672, 0.2232], ["O", 0.3279, 0.8554, 0.2143], ["O", 0.4705, 0.4628, 0.5083], ["O", 0.4823, 0.6892, 0.6119], ["Ti", 0.6448, 0.7955, 0.9514], ["N", 0.8879, 0.2871, 0.6411], ["Ti", 0.7704, 0.2431, 0.9721], ["O", 0.0295, 0.94, 0.8214], ["Hf", 0.0565, 0.5535, 0.2838], ["O", 0.9103, 0.4613, 0.3586], ["Hf", 0.2302, 0.2637, 0.7704], ["N", 0.0526, 0.5098, 0.088], ["Hf", 0.759, 0.5179, 0.2558], ["Hf", 0.7929, 0.7064, 0.6981], ["O", 0.9213, 0.6249, 0.8415], ["O", 0.0627, 0.6919, 0.4167], ["O", 0.5824, 0.8904, 0.3015], ["O", 0.0805, 0.172, 0.3959], ["O", 0.2542, 0.9584, 0.9776], ["O", 0.7791, 0.0745, 0.6239], ["N", 0.2654, 0.0733, 0.7075], ["Hf", 0.9462, 0.1209, 0.2509], ["Hf", 0.5774, 0.5268, 0.6474], ["O", 0.4996, 0.4675, 0.8045], ["O", 0.8413, 0.2254, 0.4025], ["N", 0.8158, 0.0908, 0.8708], ["Hf", 0.3829, 0.0202, 0.8536], ["O", 0.7525, 0.5424, 0.0673], ["O", 0.6972, 0.6295, 0.5459], ["O", 0.5533, 0.7142, 0.0636], ["Hf", 0.1758, 0.8131, 0.8768], ["Hf", 0.9973, 0.3266, 0.4818], ["Hf", 0.1579, 0.9289, 0.1471], ["O", 0.5331, 0.1084, 0.749], ["Hf", 0.2187, 0.2522, 0.2904], ["O", 0.0285, 0.9386, 0.2928], ["N", 0.6013, 0.3161, 0.9618], ["Hf", 0.0487, 0.3126, 0.0165], ["O", 0.1922, 0.9004, 0.5097], ["O", 0.5588, 0.9322, 0.9016], ["O", 0.8227, 0.8528, 0.4262], ["O", 0.2735, 0.685, 0.9923], ["O", 0.7827, 0.0252, 0.249], ["Hf", 0.6808, 0.992, 0.754], ["Hf", 0.9978, 0.8709, 0.4688], ["O", 0.1441, 0.4166, 0.3897], ["N", 0.0474, 0.8005, 0.0277], ["N", 0.4495, 0.6522, 0.3514], ["O", 0.2529, 0.3204, 0.1098], ["O", 0.1285, 0.2477, 0.612], ["O", 0.6806, 0.6745, 0.3097], ["Hf", 0.5842, 0.5187, 0.969], ["Ti", 0.0929, 0.6333, 0.5837], ["Hf", 0.9558, 0.1196, 0.7374], ["O", 0.3443, 0.8497, 0.7781], ["O", 0.6367, 0.6656, 0.8403], ["N", 0.3788, 0.22, 0.9057], ["O", 0.0132, 0.028, 0.5814], ["O", 0.6161, 0.3178, 0.6309], ["N", 0.4346, 0.4931, 0.0756], ["O", 0.0818, 0.1924, 0.8628], ["O", 0.3783, 0.3027, 0.6683], ["O", 0.0173, 0.0519, 0.0828], ["O", 0.1661, 0.413, 0.8847], ["Hf", 0.9157, 0.4431, 0.7654], ["Hf", 0.4581, 0.2763, 0.4989], ["Hf", 0.5844, 0.7661, 0.4629], ["Ti", 0.3482, 0.5331, 0.3941], ["N", 0.8138, 0.2195, 0.1303], ["O", 0.2597, 0.6219, 0.52], ["O", 0.9517, 0.7446, 0.614], ["O", 0.4346, 0.8946, 0.4831], ["N", 0.4993, 0.1401, 0.1935], ["O", 0.7893, 0.8214, 0.0612], ["Hf", 0.6705, 0.1899, 0.2603], ["Hf", 0.9156, 0.9403, 0.9627], ["O", 0.1722, 0.7119, 0.7136], ["Hf", 0.2412, 0.5106, 0.0344], ["O", 0.6707, 0.8495, 0.6306], ["Ti", 0.5085, 0.2791, 0.804], ["Ti", 0.7486, 0.2205, 0.5542], ["O", 0.6024, 0.1698, 0.439], ["O", 0.6473, 0.3778, 0.268], ["O", 0.0321, 0.4839, 0.6165], ["O", 0.3312, 0.1374, 0.4437]]}, "run_times": ["r²SCAN and HSE06 on the channel's crystal in our DFT code (8 atoms): 44 s on 16 vCPUs (Intel Xeon).", "melt, quench and vibrations of the glass with PET-MAD, 6 runs (99 atoms): 696 to 803 s each on 4 vCPUs (Intel Xeon).", "r²SCAN relaxation of the glass in our DFT code, 6 runs (99 atoms): 232 to 465 s each on 16 vCPUs (AMD EPYC, Intel Xeon).", "levels of the glass in our DFT code, once with HSE06 and twice with dielectric-dependent PBE0, 6 runs (99 atoms): 440 to 989 s each on 16 vCPUs (AMD EPYC, Intel Xeon).", "melt and quench of the insulator on the channel with PET-MAD, 10 runs (229 atoms): 404 to 2,013 s each on 16 vCPUs (AMD EPYC, Intel Xeon).", "r²SCAN relaxation of the stack in our DFT code, 10 runs (229 atoms): 400 to 753 s each on 16 vCPUs (AMD EPYC, Intel Xeon)."]}